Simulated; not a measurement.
{"material": "amorphous Sb₁₇Ga₇Se₇₆", "nominal_atomic_percent": {"Ga": 7.0, "Sb": 17.0, "Se": 76.0}, "how_its_cells_were_made": "A learned potential (a NEP) cooled 6 melts of about 100 atoms (starting temperature 1200 K) at 0.7 K/ps, under 0.3 GPa, and another, PET-MAD, annealed them. VASP, in r²SCAN+rVV10 without spin, then relaxed each glass's atoms and volume at 0 K. The melts were cooled under a load, which was chosen to bring six trial glasses near their measured densities. So fast a quench leaves more disorder than a real glass has, and the composition may really crystallise or unmix.", "cell": "Number 1 of 6. One cell's values scatter about the glass's.", "atoms_in_the_cell": {"Ga": 7, "Sb": 17, "Se": 76}, "structure": {"method": "A learned potential's quench, last relaxed in r²SCAN+rVV10 by our DFT code.", "cubic_cell_side_angstrom": 14.43, "positions_angstrom": {"Ga": [[2.43, 8.79, 8.93], [3.99, 7.19, 6.31], [5.12, 10.43, 6.96], [12.27, 10.06, 5.42], [10.62, 7.47, 3.65], [3.49, 0.52, 8.49], [2.7, 12.03, 9.46]], "Sb": [[9.98, 4.3, 8.81], [0.48, 11.92, 2.35], [9.2, 11.2, 6.65], [7.09, 9.28, 1.41], [3.95, 1.69, 5.51], [0.56, 6.54, 11.9], [0.6, 4.64, 3.73], [13.44, 11.16, 13.13], [11.99, 4.65, 5.73], [13.24, 8.32, 1.4], [8.05, 7.14, 6.46], [1.62, 5.49, 8.17], [6.98, 13.63, 8.32], [9.08, 2.39, 12.98], [1.24, 14.19, 13.43], [7.06, 12.75, 0.82], [0.18, 1.77, 7.14]], "Se": [[5.15, 2.06, 7.78], [11.0, 13.21, 9.03], [10.46, 6.61, 7.43], [8.78, 3.37, 1.11], [4.16, 5.5, 3.32], [13.91, 2.65, 13.06], [2.35, 10.15, 11.07], [6.03, 12.53, 6.18], [11.93, 3.06, 14.12], [1.42, 1.24, 9.57], [12.81, 7.93, 4.55], [4.0, 4.61, 11.07], [7.27, 4.81, 0.04], [12.32, 13.22, 4.48], [13.16, 13.89, 13.01], [4.57, 13.4, 9.98], [7.52, 5.08, 11.05], [0.98, 1.06, 1.33], [10.06, 5.09, 3.84], [9.7, 13.8, 7.06], [4.68, 0.15, 1.69], [11.42, 10.26, 7.63], [1.84, 9.85, 3.17], [2.63, 10.71, 7.43], [9.06, 1.64, 10.13], [1.62, 7.08, 6.06], [13.76, 5.19, 1.4], [6.52, 1.8, 12.53], [11.12, 11.3, 11.67], [5.88, 11.22, 2.6], [7.4, 4.71, 8.71], [5.6, 11.88, 13.23], [2.53, 14.39, 2.71], [8.5, 14.03, 3.87], [12.69, 5.34, 11.17], [2.01, 3.33, 6.17], [11.26, 0.86, 10.04], [4.19, 6.73, 11.97], [9.6, 14.31, 13.71], [2.29, 7.62, 0.59], [5.16, 8.88, 5.15], [2.81, 3.72, 2.62], [1.59, 11.68, 14.18], [5.5, 3.3, 14.05], [6.22, 9.67, 8.98], [10.68, 11.49, 4.13], [7.55, 7.39, 11.6], [13.34, 2.7, 4.24], [5.64, 9.57, 13.6], [11.19, 14.35, 1.03], [14.09, 11.72, 5.14], [4.07, 6.31, 14.33], [13.76, 4.15, 8.13], [8.84, 8.77, 4.53], [9.67, 8.02, 12.38], [0.77, 4.6, 14.11], [11.45, 5.33, 13.1], [7.98, 11.36, 9.29], [0.05, 10.66, 10.64], [10.74, 7.73, 1.29], [4.38, 7.44, 8.72], [8.9, 10.93, 0.65], [1.68, 4.16, 11.09], [10.53, 2.78, 6.75], [3.5, 9.53, 1.5], [0.67, 13.28, 9.89], [10.82, 9.23, 10.68], [0.32, 7.58, 9.27], [12.6, 10.95, 1.39], [6.06, 1.96, 2.27], [7.85, 5.1, 4.84], [13.19, 8.46, 13.17], [7.07, 1.37, 4.37], [10.3, 0.91, 2.99], [2.5, 14.13, 6.4], [4.93, 5.01, 5.53]]}}, "density": {"method": "The volume that VASP's r²SCAN+rVV10 gave after the learned potential's quench.", "known_error": "It was about 4% under the measured density in 32 chalcogenide glasses and films.", "g_per_cm3": 4.73}, "thermal_conductivity": {"method": "Calculated by the harmonic theory of Allen and Feldman, in r²SCAN+rVV10 without spin, by our plane-wave PAW DFT code. That relaxed the cell's atoms again at its volume, to 0.003 eV/Å, and found its force constants by perturbation theory, at 420 eV and Γ. They were interpolated to 4×4×4 wavevectors. The long-ranged forces of the Born charges are left out in this cell, where the filled and empty levels at that k-point, which may be a defect's, lie within 0.5 eV, and the levels there are smeared by 0.05 eV. A mode's diffusivity sums its couplings to the others by the heat flux, and we gave that sum's delta function a Gaussian's standard deviation of 0.37 meV, which is four spacings of the lower half of the modes. The modes have Bose–Einstein statistics, and the structure is frozen at every temperature. Anharmonicity, the long free paths of sound waves, any electrons' heat and a film's interfaces are left out.", "known_error": "It usually reads low, and it failed its check on changes. For about 35 chalcogenide glasses and films at room temperature, it gave a median of about 0.75 of the measured value, and 0.6 to 1.15 for eight in ten. Most bulk selenides read about 0.7, as did Ge₂Sb₂Te₅, the best-measured film, while one laboratory's films and two Te-rich glasses mostly read high. It followed the changes among bulk Ge–Ga–Se glasses, but among like tellurides it did worse than assuming none. Other temperatures are unchecked, and many such glasses soften or crystallise below 600 K.", "at_300_k_w_per_m_k": 0.145, "along_x_y_and_z_at_300_k_w_per_m_k": [0.147, 0.151, 0.136], "by_temperature_w_per_m_k": {"100 K": 0.133, "150 K": 0.14, "200 K": 0.142, "250 K": 0.144, "300 K": 0.145, "400 K": 0.145, "500 K": 0.146, "600 K": 0.146}}, "run_times": ["r²SCAN+rVV10 relaxation, perturbation theory and Allen–Feldman sums in our DFT code (100 atoms): 3,860 s on 16 vCPUs (AMD EPYC)."]}